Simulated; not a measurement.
{"formula": "Ca2Rh3IrSn4", "space_group": "P-4m2", "property": "optical response and colour of a metal", "method": {"name": "r²SCAN", "program": "dft", "known_error": "In our tests on 21 metals, its reflectance near 633 nm missed the measured one by 4 percentage points in the median, but by 19 to 28 in copper, TiN and AuAl₂, and in an earlier test by 38 in VN."}, "notes": ["The spectrum is that of independent particles, without local fields or spin–orbit coupling. The free electrons' damping isn't calculated, but taken as 0.1 eV. The transitions between bands are smeared by 0.1 eV, and their lifetimes, which would smooth peaks and dips, are left out.", "A reflectance is a flat surface's at normal incidence, and the colour is that of its mirror reflection in daylight. They and ε are means over polarisations. The film is free-standing and has that mean ε, and the sunlight is AM1.5G. The sphere is far smaller than the wavelength, and a value for a range is a mean over photon energy.", "The lowest plasmon is taken as the first energy at which ε₁ rises through zero with an ε₂ under 2, or under 5 if that zero is sharp. The strongest peak of energy loss can lie far higher. Over 8 eV ε₁ often grazes zero, so the plasmon can be many eV wide, and another zero could have counted. Its energy hasn't been tested against measurement."], "structure": {"cell": {"a": 4.434, "c": 10.834}, "sites": [["Ca", "2g", 0, 0.5, 0.24], ["Rh", "1a", 0, 0, 0], ["Rh", "2g", 0, 0.5, 0.632], ["Ir", "1b", 0.5, 0.5, 0], ["Sn", "1c", 0.5, 0.5, 0.5], ["Sn", "1d", 0, 0, 0.5], ["Sn", "2g", 0, 0.5, 0.871]], "relaxed_in": "r²SCAN", "starting_structure": "a calculated one from the Alexandria database"}, "values": {"unscreened_plasma_energy_of_free_electrons_eV": 3.78, "least_unscreened_plasma_energy_over_polarisations_eV": 2.65, "polarisation_of_plasmon_and_onset": "across c", "lowest_plasmon_eV": 13.77, "interband_onset_eV": null, "reflectance_percent": {"450 nm": 46, "550 nm": 54, "633 nm": 62, "650 nm": 64}, "permittivity_at_633_nm": {"ε1": -7.2, "ε2": 12}, "interband_ε2": {"0.5 eV": 90, "0.75 eV": 47, "1 eV": 38, "1.25 eV": 27, "1.5 eV": 21, "2 eV": 12, "3 eV": 7.3, "5 eV": 5.9}, "plasmonic_quality_−ε1/ε2_at_633_nm": 0.58, "colour_CIELAB": {"L*": 79, "a*": 2, "b*": 8, "C*": 8}, "sunlight_absorbed_by_an_opaque_piece_percent": 38, "daylight_through_a_10_nm_film_percent": 36, "width_of_hyperbolic_range_eV": 0.0, "absorption_of_a_small_sphere_in_water_um2_per_um3": {"400 to 700 nm": 27, "700 to 1350 nm": 5.3}, "mean_interband_ε2_from_800_to_2500_nm": 41}, "ground_state": {"method": "r²SCAN", "program": "dft", "energy_above_hull_meV_per_atom": 21, "magnetic_order": "none"}, "notes_on_the_results": {"notes": ["The free electrons' plasma energy is 3.78 eV (4.2 across c and 2.7 along c). The plasmon is given for light polarised across c, where the crystal conducts best. That polarisation's ε₁ first rises through zero at 3.74 eV, but with an ε₂ of 5.8 that is too damped to count as a plasmon. The lowest zero that is sharp, or has little loss, is the plasmon at 13.77 eV.", "For light polarised across c, the ε₂ of the transitions between bands is already over 1 at 0.3 eV, the lowest energy that is looked at, so no onset is given. A clear window, in which it stays under 1 just above the plasmon, is looked for only where the plasmon lies under 5 eV.", "At 633 nm, depending on the polarisation, it reflects 59% across c and 67% along c, a contrast of 8 points.", "The absorption of a small sphere of it in water has no strong, clear peak between 0.5 and 5 eV, but rises to 57 μm² per μm³ by 5 eV. The sphere's plasmon needs ε₁ near −3.5 and a small ε₂.", "From 4.85 eV to 6.03 eV, ε₁ is negative for one polarisation and positive for another, and that is the widest of several such stretches. But to count as hyperbolic it has to be larger in size than ε₂ in both, and no such range is 0.05 eV wide. Within that stretch it comes nearest at 5.00 eV, where ε is 1.7 + 5.5i across c and −0.48 + 6.6i along c."]}, "run_times": {"this_property": ["r²SCAN single point with independent-particle optics (10 atoms, 294 k-points, 147-point k-mesh for the optics, 167 bands, k·p interpolation between the k-points): 2.1 min on 4 vCPUs (AMD EPYC)."]}}